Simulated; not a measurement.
{"formula": "AgSb2F11", "space_group": "I4/mcm", "property": "phonon spectrum", "method": {"name": "harmonic phonons by finite displacements in r²SCAN", "program": "Our DFT code for the forces and phonopy 4.13 for the interpolation, with our own scripts for the force constants and sums", "known_error": "In our tests of r²SCAN, 11 of 136 crystals with a measured structure had an imaginary mode, and in 7 crystals whose lowest mode was at 20i to 73i cm⁻¹, VASP's lay within 9 cm⁻¹ of it."}, "notes": ["The force constants are from frozen waves at 4 distinct wavevectors, on a superlattice that is at least 16 Å across.", "The LO–TO splitting is from Born charges and ε∞ found by perturbation theory in our DFT code with r²SCAN.", "The zone's boundary is listed only where a wave doubles the cell.", "The dispersion's lines are in the reciprocal axes of the conventional cell, and run from Γ up to the wave that doubles the primitive cell. A point with * is interpolated, which is least sure for the lowest branches, and can make a real mode imaginary. At ζ = 0 the longitudinal modes have their shift for that direction.", "A negative frequency is an imaginary one.", "Wavevectors q are in the reciprocal axes of the conventional cell.", "The values leave out spin–orbit coupling.", "The remaining notes are on the crystal's structure and ground state.", "r²SCAN puts Cu's and Ag's filled d levels too high, so such a compound's gap is typically 1 to 2 eV too narrow, and can close.", "With spin–orbit coupling a gap in r²SCAN is usually too narrow, so it needn't be nearer the real one than the gap without."], "caution": "Some of these results are doubtful; see the notes after them.", "values": {"has_imaginary_modes": true, "most_imaginary_frequency_cm-1": -33, "most_imaginary_at": "q = (0, 0, 1)", "highest_frequency_cm-1": 716, "optical_frequencies_at_gamma_cm-1": [-28, 30, 47, 48, 48, 49, 55, 56, 56, 57, 57, 72, 72, 80, 82, 82, 87, 94, 100, 102, 118, 118, 129, 129, 136, 143, 148, 166, 175, 177, 178, 178, 199, 210, 216, 216, 225, 225, 227, 227, 236, 244, 256, 256, 261, 266, 269, 279, 281, 281, 283, 283, 283, 284, 285, 292, 294, 297, 297, 446, 446, 551, 563, 563, 603, 605, 613, 613, 619, 648, 649, 650, 655, 655, 655, 657, 657, 692, 698, 698, 711], "frequencies_at_zone_boundary_cm-1": {"q = (0, 0, 1)": [-33, 9, 9, 22, 22, 33, 52, 55, 55, 55, 61, 61, 69, 71, 73, 75, 87, 87, 89, 89, 91, 97, 107, 114, 114, 127, 127, 133, 151, 152, 161, 170, 172, 179, 179, 201, 212, 214, 214, 228, 228, 229, 232, 232, 250, 254, 259, 259, 270, 270, 276, 277, 278, 285, 285, 285, 289, 289, 293, 298, 298, 304, 450, 450, 560, 568, 568, 568, 610, 613, 617, 617, 637, 641, 651, 651, 651, 651, 687, 692, 696, 696, 698, 716], "q = (1/2, 1/2, 0)": [-9, 12, 38, 43, 44, 47, 50, 50, 54, 57, 58, 61, 63, 69, 72, 73, 74, 80, 83, 85, 89, 92, 113, 116, 122, 123, 129, 132, 140, 145, 170, 174, 175, 176, 178, 182, 206, 209, 223, 227, 227, 228, 238, 242, 253, 258, 263, 267, 270, 270, 271, 279, 281, 284, 286, 287, 289, 290, 291, 296, 296, 301, 447, 460, 553, 565, 574, 578, 607, 615, 617, 617, 641, 643, 650, 652, 658, 668, 670, 678, 697, 699, 703, 709], "q = (1/2, 0, 1/2)": [24, 24, 36, 36, 40, 40, 51, 51, 59, 59, 60, 60, 67, 67, 71, 71, 78, 78, 83, 83, 85, 85, 106, 106, 134, 134, 136, 136, 141, 141, 162, 162, 173, 173, 193, 193, 209, 209, 225, 225, 231, 231, 236, 236, 254, 254, 256, 256, 273, 273, 278, 278, 279, 279, 285, 285, 292, 292, 294, 294, 299, 299, 450, 450, 563, 563, 574, 574, 610, 610, 618, 618, 642, 642, 652, 652, 657, 657, 679, 679, 695, 695, 708, 708]}, "dispersion_cm-1": {"(ζ, 0, 0)": {"ζ = 0": [-28, 0, 0, 0, 30, 47, 48, 48, 49, 55, 56, 56, 57, 63, 72, 72, 80, 82, 87, 89, 94, 100, 102, 118, 119, 129, 129, 136, 143, 148, 166, 175, 177, 178, 178, 199, 210, 216, 219, 225, 227, 227, 236, 244, 254, 256, 261, 265, 266, 269, 279, 281, 281, 283, 283, 284, 285, 292, 294, 296, 297, 300, 446, 461, 551, 563, 563, 603, 605, 613, 619, 619, 648, 649, 650, 655, 655, 657, 657, 679, 692, 698, 709, 711], "ζ = 1/2*": [-11, 13, 30, 34, 42, 48, 49, 53, 54, 57, 61, 62, 63, 67, 67, 71, 78, 80, 83, 86, 90, 90, 106, 106, 129, 136, 137, 137, 139, 143, 160, 163, 172, 174, 192, 194, 208, 209, 225, 227, 229, 230, 231, 247, 253, 253, 256, 260, 264, 272, 276, 279, 283, 284, 285, 285, 287, 293, 293, 297, 299, 301, 449, 456, 554, 564, 567, 586, 606, 616, 617, 618, 642, 644, 650, 651, 655, 655, 680, 681, 694, 696, 705, 712], "ζ = 1": [-33, 9, 9, 22, 22, 33, 52, 55, 55, 55, 61, 61, 69, 71, 73, 75, 87, 87, 89, 89, 91, 97, 107, 114, 114, 127, 127, 133, 151, 152, 161, 170, 172, 179, 179, 201, 212, 214, 214, 228, 228, 229, 232, 232, 250, 254, 259, 259, 270, 270, 276, 277, 278, 285, 285, 285, 289, 289, 293, 298, 298, 304, 450, 450, 560, 568, 568, 568, 610, 613, 617, 617, 637, 641, 651, 651, 651, 651, 687, 692, 696, 696, 698, 716]}, "(ζ, ζ, 0)": {"ζ = 0": [-28, 0, 0, 0, 30, 47, 48, 48, 49, 55, 56, 56, 57, 63, 72, 72, 80, 82, 87, 89, 94, 100, 102, 118, 119, 129, 129, 136, 143, 148, 166, 175, 177, 178, 178, 199, 210, 216, 219, 225, 227, 227, 236, 244, 254, 256, 261, 265, 266, 269, 279, 281, 281, 283, 283, 284, 285, 292, 294, 296, 297, 300, 446, 461, 551, 563, 563, 603, 605, 613, 619, 619, 648, 649, 650, 655, 655, 657, 657, 679, 692, 698, 709, 711], "ζ = 1/4*": [-22, 11, 23, 45, 46, 47, 48, 49, 54, 55, 56, 58, 59, 60, 70, 71, 79, 82, 84, 86, 90, 93, 103, 120, 121, 131, 134, 137, 139, 144, 160, 172, 175, 177, 181, 195, 205, 215, 221, 225, 226, 227, 240, 246, 250, 254, 262, 264, 265, 270, 279, 280, 281, 283, 285, 285, 286, 290, 293, 296, 300, 301, 446, 461, 552, 564, 566, 593, 606, 614, 618, 618, 644, 645, 650, 651, 658, 664, 664, 678, 695, 697, 707, 710], "ζ = 1/2": [-9, 12, 38, 43, 44, 47, 50, 50, 54, 57, 58, 61, 63, 69, 72, 73, 74, 80, 83, 85, 89, 92, 113, 116, 122, 123, 129, 132, 140, 145, 170, 174, 175, 176, 178, 182, 206, 209, 223, 227, 227, 228, 238, 242, 253, 258, 263, 267, 270, 270, 271, 279, 281, 284, 286, 287, 289, 290, 291, 296, 296, 301, 447, 460, 553, 565, 574, 578, 607, 615, 617, 617, 641, 643, 650, 652, 658, 668, 670, 678, 697, 699, 703, 709]}, "(0, 0, ζ)": {"ζ = 0": [-28, 0, 0, 0, 30, 47, 48, 48, 49, 56, 56, 57, 57, 72, 72, 74, 80, 82, 82, 87, 94, 101, 102, 118, 118, 129, 129, 136, 143, 148, 166, 175, 177, 178, 178, 199, 210, 216, 216, 225, 225, 227, 227, 236, 245, 256, 256, 266, 269, 279, 281, 281, 283, 283, 283, 284, 284, 285, 292, 294, 297, 297, 446, 446, 551, 563, 563, 603, 605, 613, 613, 619, 648, 650, 655, 655, 655, 657, 657, 692, 692, 698, 698, 711], "ζ = 1/2*": [-28, 3, 3, 29, 37, 37, 45, 50, 53, 53, 64, 64, 64, 69, 74, 79, 79, 83, 83, 83, 89, 100, 104, 116, 116, 128, 128, 134, 148, 149, 164, 174, 174, 178, 178, 200, 211, 216, 216, 227, 227, 230, 230, 232, 247, 258, 258, 258, 275, 275, 276, 279, 281, 284, 284, 285, 285, 287, 295, 298, 298, 299, 447, 447, 559, 567, 567, 578, 608, 615, 617, 617, 642, 642, 643, 649, 662, 662, 672, 691, 695, 697, 697, 713], "ζ = 1": [-33, 9, 9, 22, 22, 33, 52, 55, 55, 55, 61, 61, 69, 71, 73, 75, 87, 87, 89, 89, 91, 97, 107, 114, 114, 127, 127, 133, 151, 152, 161, 170, 172, 179, 179, 201, 212, 214, 214, 228, 228, 229, 232, 232, 250, 254, 259, 259, 270, 270, 276, 277, 278, 285, 285, 285, 289, 289, 293, 298, 298, 304, 450, 450, 560, 568, 568, 568, 610, 613, 617, 617, 637, 641, 651, 651, 651, 651, 687, 692, 696, 696, 698, 716]}}, "density_of_states": {"bin_width_cm-1": 40, "percent_of_modes": [5, 15, 8, 7, 7, 9, 11, 12, 0, 0, 0, 2, 0, 1, 4, 5, 8, 6], "percent_imaginary": 0.7}, "mean_frequency_cm-1": null, "zero_point_energy_meV_per_atom": null, "vibrational_entropy_J_per_K_mol_atoms": null, "isochoric_heat_capacity_J_per_K_mol_atoms": null}, "structure": {"cell": {"a": 9.122, "c": 10.527}, "sites": [["Ag", "4a", 0, 0, 0.25], ["Sb", "8h", 0.1594, 0.6594, 0], ["F", "4d", 0, 0.5, 0], ["F", "8h", 0.3032, 0.8032, 0], ["F", "32m", 0.0519, 0.2428, 0.3728]], "relaxed_in": "r²SCAN", "starting_structure": "a calculated one from the Alexandria database"}, "ground_state": {"method": "r²SCAN", "program": "our DFT code", "energy_above_hull_meV_per_atom": 18, "magnetic_order": "none"}, "notes_on_the_results": {"notes": ["There are imaginary modes at 3 of the 4 wavevectors that were calculated. The lowest calculated mode is 33i cm⁻¹ at the zone-boundary point q = (0, 0, 1). It has 95% of its kinetic energy on F. F moves furthest. So the crystal would distort at 0 K, unless zero-point motion prevents it. Heat can make such a structure stable, which harmonic phonons can't show.", "The optical frequencies at Γ are without the shift of the longitudinal modes, which takes none above the highest.", "The sums over the modes don't count as values, since they need every mode to be real. With every imaginary mode, which is 0.7% of all, taken as a real one of the same size, the sums over the zone give a mean frequency of 285 cm⁻¹, a zero-point energy of 52.9 meV per atom, and at 298 K an entropy of 29.0 and a heat capacity of 20.5 J/(K·mol of atoms). The lowest gap in the spectrum runs from 152 to 159 cm⁻¹."]}, "run_times": {"this_property": ["Our DFT code, r²SCAN single point (28 atoms, 4×4×4 k-mesh): 27 s on 4 vCPUs (AMD EPYC).", "Our DFT code, r²SCAN single point, 55 runs: from 17 s (28 atoms, 4×4×4 k-mesh) to 60 s (56 atoms, 32 k-points) on 16 vCPUs (AMD EPYC), summing to 33 min.", "Our DFT code, r²SCAN DFPT permittivity and Born charges with their ground state (28 atoms, 45 k-points, further k-points of its own for the field's response): 44 s on 16 vCPUs (AMD EPYC).", "phonopy, phonon spectrum and thermal properties from given force constants (28 atoms): 4 s on 4 vCPUs (AMD EPYC).", "phonopy, phonon density of states from given force constants (28 atoms): 2 s on 4 vCPUs (AMD EPYC).", "phonopy, phonon dispersion from given force constants (28 atoms): 1 s on 4 vCPUs (AMD EPYC).", "Together these used 9.0 vCPU-hours."]}}